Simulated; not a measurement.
{"step": "Ni(CH2CHCH2)(CH2CHCH)* → Ni(CH2CHCH2)* + CH2CHCH*", "face": "δ-Ni₂Si(100)", "about": "Part of a network of reactions for the thermal atomic layer deposition of Ni2Si on itself. The slab was cut from the crystal at rev-vdW-DF2's lattice (a = 5.016, b = 3.715, c = 7.040 Å), and is 6.9 Å thick, with its lowest 44% of atoms held and Ni outermost. In rev-vdW-DF2 it had the lowest surface energy, by only 1 to 3%, of 57 endings of 9 low-index faces that aren't polar, each in its smallest cell, at chemical potentials midway between those of the film's equilibria with its two neighbouring solids. In rev-vdW-DF2's tests of this slab with Cl, CO and an adatom, a finer k-mesh than the energies' moved an energy of adsorption by up to 0.007 eV (0.5%), a wider cell (where the site was the same) by 0.009 eV (0.7%), and more held layers by 0.07 eV (5.0%), where the percentages are of those energies' mean size. The film is taken to be this form of the crystal, though it may grow in another, or be amorphous.", "method": "Plane-wave PAW DFT in our DFT code. rev-vdW-DF2 made the structures and vibrations, from starts that learned potentials proposed, and r²SCAN+rVV10, optB88-vdW and RPBE are single points on those structures. optB88-vdW is close kin to rev-vdW-DF2, so their agreement shows little, and RPBE has no dispersion, so it binds large fragments too weakly. A star marks what is adsorbed. Each fragment is alone in its cell on a clean face, where a film that grows is crowded and rough. Energies are electronic, with no zero-point energy unless they say so. The slab is Ni48Si24, with its lowest 32 atoms held, in a cell of 1.05 nm² by 22.5 Å, with a dipole correction. Its k-mesh is 2×2 shifted for structures and 3×3 for energies, which are extrapolated from a Gaussian smearing of 0.2 eV. Each energy had a search for lower electronic states. rev-vdW-DF2's also tested for a magnet, and the other methods have spin only where it found one. Wavenumbers are with the slab held still, so by the reduced mass the stretch of a bond to one of its atoms is too low, by up to about half where that atom is much the lighter. Reactants and products are each at their lowest found, and apart, from runs that aren't among those timed here. Atoms count as bonded within 1.22 times the sum of their covalent radii plus 0.1 Å, and hollows of different stacking aren't told apart.", "search": "The learned potential PET-MAD began 32 scans, and refined the lowest, which it also tried at 24 other places. Another learned potential climbed from 32 copies of the lowest tops. DFT tried 5 of the lowest paths, and a lower one may exist. Moves between sites and conformers are taken to be faster than the step. One calculator jumped between all these structures, which is the likely cause of any warning on its trajectory's energy.", "known_errors": ["Against 15 barriers of small molecules on Ru, Rh, Ir and NiAl, derived from measurements (three are those of functionals that match molecular beams, one of them RPBE), the mean absolute error was 0.41 eV (46% of the mean size) in rev-vdW-DF2, 0.50 (55%) in r²SCAN+rVV10, 0.35 (39%) in optB88-vdW and 0.16 (18%) in RPBE. On average rev-vdW-DF2 put the 7 from the gas 0.56 eV (77%) too low, the 5 splittings on the surface 0.29 eV (31%) too low and the 3 recombinations 0.28 eV (22%) too high. In rev-vdW-DF2, 29 differences between them of over 0.2 eV (0.87 on average) were 58% off, and 86% had the right sign. So rev-vdW-DF2 missed our pass mark (0.2 eV and 25%, with differences under 50% off and 85% right in sign). RPBE met it. Trends between faces are barely tested. No measured case had a halogen, a precursor or a large ligand, or was on Mo or a silicide.", "In all 26 whole reactions that were checked against tabulated enthalpies (of metal halides, carbonyls and RuO₄), all four methods put the way from the gaseous precursor to the film too far uphill, by a mean 1.6 to 1.9 eV a molecule (47% to 57% of the mean size). Their spread doesn't show this error, and how it's shared among the steps is unknown.", "A random 162 steps were searched again on PET-MAD alone, about three times as hard and from another seed. In rev-vdW-DF2 its top was over 0.1 eV lower (about 14% of a typical barrier) in 24, and that much higher in 11. Only 10 of the lower ones were converged saddles that lead to the products, and those were at most 0.5 eV lower.", "As a test of the program alone, VASP made r²SCAN+rVV10 single points on the same structures for 1099 steps of smaller fragments without spin. Its barriers differed from our DFT code's by a mean 0.004 eV (0.6% of their mean size), and by at most 0.03."], "outcome": "The top is a saddle that was converged on DFT's forces, with a negative curvature along its mode. DFT relaxations from its two sides gave the structures before and after it. Those could stop at 0.05 eV/Å, so either may be a shelf and no true minimum.", "top_above_the_reactants_eV": {"rev-vdW-DF2": 0.41, "r²SCAN+rVV10": 0.43, "optB88-vdW": 0.37, "RPBE": 0.42, "range": "0.06 eV, 15% of their mean size (0.06 eV without RPBE)"}, "reaction_energy_eV": {"rev-vdW-DF2": 0.01, "r²SCAN+rVV10": -0.09, "optB88-vdW": 0.0, "RPBE": -0.08, "range": "0.10 eV, of values near zero (0.10 eV without RPBE)", "signs": "too near zero to tell"}, "rates": {"about": "By transition-state theory, at kT/h over the highest in free energy of the top and the two sides, with no tunnelling, diffusion or count of equivalent paths. Where two fragments meet, a constant is per site, and is to be multiplied by both coverages. The adsorbate's atoms vibrate harmonically on a rigid slab, with imaginary modes and those under 50 cm⁻¹ raised to that, which understates the entropy of what is loosely bound.", "°C": [200, 300, 400], "forward": {"rev-vdW-DF2_zero_point_change_to_the_top_eV": 0.02, "rev-vdW-DF2_prefactor_over_the_top_at_300_°C_per_s": "5.5e+12", "log10_rate_constant_per_s": {"rev-vdW-DF2": [8.1, 8.9, 9.5], "r²SCAN+rVV10": [7.9, 8.7, 9.3], "optB88-vdW": [8.5, 9.3, 9.8], "RPBE": [8.0, 8.8, 9.4], "range": [0.6, 0.6, 0.5], "range_without_RPBE": [0.6, 0.6, 0.5]}}, "backward": {"rev-vdW-DF2_zero_point_change_to_the_top_eV": -0.02, "rev-vdW-DF2_prefactor_over_the_top_at_300_°C_per_s": "4.4e+12", "log10_rate_constant_per_s": {"rev-vdW-DF2": [8.5, 9.3, 9.8], "r²SCAN+rVV10": [7.2, 8.2, 8.9], "optB88-vdW": [8.8, 9.5, 10.0], "RPBE": [7.4, 8.3, 9.0], "range": [1.6, 1.3, 1.1], "range_without_RPBE": [1.6, 1.3, 1.1]}}}, "in_rev-vdW-DF2": {"apart": {"Ni(CH2CHCH2)(CH2CHCH)*": "Ni to 4 Ni and 2 Si; C to 1 Ni (×3); C to 2 Ni; C to 1 Ni and 1 Si", "Ni(CH2CHCH2)*": "Ni to 3 Ni and 2 Si; C to 1 Ni (×3)", "CH2CHCH*": "C to 1 Ni and 1 Si; C to 1 Ni (×2)"}, "along_the_path": {"before": {"eV_against_the_top_on_the_structures_mesh": -0.38, "parting_Ni1–C10_Å": 2.02, "bonded": "Ni to 4 Ni and 2 Si; C to 1 Ni (×3); C to 2 Ni; C to 1 Ni and 1 Si"}, "top": {"eV_against_the_top_on_the_structures_mesh": 0.0, "parting_Ni1–C10_Å": 3.27, "bonded": "Ni to 4 Ni and 2 Si; C to 2 Ni; C to 1 Ni and 1 Si; C to 1 Ni (×2)"}, "after": {"eV_against_the_top_on_the_structures_mesh": 0.0, "parting_Ni1–C10_Å": 3.41, "bonded": "Ni to 4 Ni and 3 Si; C to 1 Ni (×3); C to 1 Ni and 1 Si"}}, "at_the_top": {"bonds_to_the_slab_Å": {"Ni1–Si(s)": [2.32, 2.38], "Ni1–Ni(s)": [2.42, 2.45, 2.54, 2.68], "C7–Ni(s)": [2.06, 2.25], "C10–Si(s)": [1.89], "C10–Ni(s)": [2.13], "C12–Ni(s)": [2.04], "C14–Ni(s)": [2.09]}, "own_bonds_Å": {"Ni1–C2": 2.0, "Ni1–C5": 2.26, "C2–C5": 1.41, "C5–C7": 1.46, "C10–C12": 1.42, "C12–C14": 1.41}, "bader_charge_e": -1.11, "bader_charges_e": {"Ni1": 0.04, "C2": -0.15, "C5": -0.08, "C7": -0.22, "C10": -0.76, "C12": -0.08, "C14": -0.14}, "work_function_eV": {"clean": 4.95, "with_it": 4.19}, "d_band_centre_of_the_bonded_atoms_when_clean_eV": -1.59, "largest_move_of_a_slab_atom_Å": 0.41, "wavenumbers_cm-1": "39 82 106 117 131 143 166 193 239 295 306 379 394 415 443 456 570 655 703 713 775 824 869 900 912 937 974 981 989 1055 1162 1216 1219 1252 1351 1378 1383 1452 1456 2668 2985 3001 3006 3008 3029 3050 3090 3107", "structure_Å": "Ni1 0.00 0.00 0.46; C2 -0.53 -0.71 2.25; H3 0.31 -0.39 2.89; H4 -0.70 -1.79 2.22; C5 -1.60 0.17 2.04; H6 -1.48 1.21 2.39; C7 -2.95 -0.17 1.60; H8 -3.70 0.56 1.90; H9 -3.25 -1.22 1.89; C10 3.12 -0.64 1.20; H11 3.63 -1.59 1.40; C12 3.50 0.43 2.05; H13 4.36 0.26 2.71; C14 2.98 1.74 1.97; H15 1.93 1.89 1.73; H16 3.45 2.54 2.55; Ni(s) -0.32 -0.15 -1.94; Ni(s) 1.49 1.47 -1.21; Si(s) 2.07 -0.66 -0.37; Si(s) -0.69 2.01 -0.61; Ni(s) 0.42 -2.21 -0.71; Ni(s) -2.31 0.35 -0.28; Ni(s) -3.92 -1.49 0.06; Ni(s) 3.76 1.10 0.14"}}, "doubts": ["Some of these results are doubtful; see the notes after them."], "notes_on_the_results": {"doubts": ["On a rigid slab the saddle has no imaginary mode, so its lowest one is left out of the rates."]}, "run_times": ["a search for a fragment's poses with the learned potential PET-MAD (88 atoms): 661 s on 16 vCPUs (AMD EPYC).", "a search for a step's saddles with the learned potential PET-MAD (88 atoms): 540 s on 16 vCPUs (AMD EPYC).", "rev-vdW-DF2 search for a saddle and its ends in our DFT code, with the learned potential PET-MAD choosing the steps, 2 runs (88 atoms): 776 to 2,447 s each on 16 vCPUs (Intel Xeon).", "rev-vdW-DF2 relaxation of a slab in our DFT code (72 atoms): 23 s on 16 vCPUs (AMD EPYC).", "rev-vdW-DF2 single point on a slab in our DFT code, with a search for lower electronic states, 3 runs (72 to 88 atoms): 21 to 213 s each on 16 vCPUs (AMD EPYC).", "r²SCAN+rVV10 single point on a slab in our DFT code, with a search for lower electronic states, 2 runs (72 to 88 atoms): 89 to 165 s each on 16 vCPUs (AMD EPYC).", "optB88-vdW single point on a slab in our DFT code, with a search for lower electronic states, 2 runs (72 to 88 atoms): 32 to 43 s each on 16 vCPUs (AMD EPYC).", "RPBE single point on a slab in our DFT code, with a search for lower electronic states, 2 runs (72 to 88 atoms): 26 to 51 s each on 16 vCPUs (AMD EPYC).", "searches for saddles and their ends with a learned potential, and not DFT (88 atoms): 11 s on one shared H100.", "rev-vdW-DF2 force constants of an adsorbate by finite differences in our DFT code, 3 runs (88 atoms): 361 to 1,010 s each on 16 vCPUs (AMD EPYC, Intel Xeon)."]}